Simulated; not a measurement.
{"formula": "Cr3CoPd12", "space_group": "P4/mmm", "property": "Bader charges", "method": {"name": "r²SCAN, with Bader's analysis of the density", "program": "our DFT code", "known_error": "In our tests on over 100 crystals, our DFT code's and VASP's mean charges of an element differed by 0.01 e in the median, and by about 0.3 e at most, in perchlorates, where our DFT code's match a calculation with all the electrons."}, "notes": ["Sites are numbered by element in the order of the structure's list, and are given only where an element's atoms differ by 0.05 e or more.", "A Bader charge is not an oxidation state: in a salt it's usually smaller, and in an alloy it also counts how the atoms share the space.", "Our own script averages the atoms' charges, and gives any maximum of the density on a bond between two like atoms of a non-metal or metalloid to those atoms.", "Electrons between the atoms, as in an electride, count as an atom's unless the density has a maximum there.", "The remaining notes are on the crystal's structure and ground state.", "r²SCAN puts the magnetic metals Cr, Fe and Co too low in energy beside many of their compounds, so one that has been made can seem unstable, most of all where that element is among its competing phases.", "r²SCAN can give a metal moments that are too large, or that the real one lacks, and can choose the wrong order."], "values": {"mean_charges_e": {"Cr": 1.02, "Co": 0.59, "Pd": -0.3}, "charges_of_unlike_sites_e": {"Pd1": -0.34, "Pd2": -0.19, "Pd3": -0.34, "Pd4": -0.34, "Pd5": -0.27}, "mean_basin_volumes_Å3": {"Cr": 10.7, "Co": 11.0, "Pd": 15.9}}, "structure": {"cell": {"a": 3.898, "c": 15.4}, "sites": [["Cr", "1a", 0, 0, 0], ["Cr", "2g", 0, 0, 0.2531], ["Co", "1b", 0, 0, 0.5], ["Pd", "1c", 0.5, 0.5, 0], ["Pd", "1d", 0.5, 0.5, 0.5], ["Pd", "2h", 0.5, 0.5, 0.2524], ["Pd", "4i", 0, 0.5, 0.1264], ["Pd", "4i", 0, 0.5, 0.3783]], "relaxed_in": "r²SCAN", "starting_structure": "a calculated one from the Alexandria database"}, "ground_state": {"method": "r²SCAN", "program": "our DFT code", "energy_above_hull_meV_per_atom": 11, "magnetic_order": "antiferromagnetic"}, "run_times": {"this_property": ["Our DFT code, r²SCAN single point with Bader charges (32 atoms, 324 k-points, spin-polarised): 8.4 min on 16 vCPUs (Intel Xeon)."]}}